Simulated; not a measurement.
{"formula": "PtS2", "space_group": "P-3m1", "property": "point defect", "of": {"defect": "Pt vacancy"}, "method": {"name": "r²SCAN+rVV10 supercell at one k-point, searched from several starting structures in PBEsol, corrected for its size, and set against HSE06's band edges", "program": "VASP 6.6.1, with our DFT code for the band edges and the permittivity, and pydefect 0.10.1 for the correction"}, "notes": ["Charges from +2 to −4 were calculated, in a supercell of 54 atoms whose images lie 10.7 Å apart. There, at one mean-value k-point, away from Γ, VASP relaxed 41 defect structures with PBEsol, and then, with r²SCAN+rVV10, the best at each charge that the defect held. A relaxation stops, often at its first step in the second functional, once it is predicted to gain under 4 meV more in the first or 8 meV in the second, and that gain is counted. One that runs out of steps may have up to 50 meV left. The size correction (after Kumagai and Oba) uses a static permittivity of 9.8 to 19.3 by axis."], "caution": "Some of these results are doubtful; see the notes after them.", "values": {"host_band_gap_eV": 1.22, "stable_charges": [2, 0, -2], "further_charges_may_be_stable": true, "transition_levels": [{"charges": "+2/0", "above_valence_band_eV": 0.05, "below_conduction_band_eV": 1.18}, {"charges": "0/-2", "above_valence_band_eV": 0.87, "below_conduction_band_eV": 0.35}], "formation_energy_with_fermi_level_at_valence_band_top_eV": {"+2": 2.78, "+1": 3.19, "0": 2.87, "-1": 3.76, "-2": 4.61, "-3": 5.84}, "formation_energy_with_fermi_level_in_mid_gap_eV": 2.87, "growth_for_these_energies": {"favours_the_defect": "most", "chemical_potentials_from_elements_at_0_K_eV": {"Pt": -1.33}, "in_equilibrium_with": ["elemental S"]}, "opposite_growth": {"chemical_potentials_from_elements_at_0_K_eV": {"Pt": -0.74}, "in_equilibrium_with": ["solid PtS from the Materials Project"], "adds_to_formation_energy_eV": 0.59}, "capture_of_a_carrier": {"charge_before": 2, "captures": "electron", "zero_phonon_line_eV": 0.81, "relaxation_energy_eV": 0.06, "mean_phonon_energy_meV": null, "huang_rhys_factor": null, "classical_barrier_to_nonradiative_capture_eV": null, "emission_peak_if_radiative_eV": 0.75, "emission_width_at_300_K_eV": 0.13}}, "structure": {"cell": {"a": 3.552, "c": 5.128}, "sites": [["Pt", "1a", 0, 0, 0], ["S", "2d", "1/3", "2/3", 0.2391]], "relaxed_in": "r²SCAN+rVV10", "starting_structure": "a calculated one from the Open Quantum Materials Database"}, "ground_state": {"method": "r²SCAN+rVV10", "program": "our DFT code", "energy_above_hull_meV_per_atom": 0, "magnetic_order": "none"}, "notes_on_the_results": {"notes": ["Aligned by the mean electrostatic potential, HSE06's valence-band top lies 0.21 eV below r²SCAN+rVV10's, and its conduction-band bottom 0.23 eV above r²SCAN+rVV10's, whose gap is 0.78 eV with the supercell's settings. These values leave out spin–orbit coupling, which widens the ground state's gap by 0.05 eV. Unless it is said below, a deep level stays put while those edges move, so its depth changes by that edge's shift.", "The level (+2/0) takes more than one electron at once (negative U), and there the charge +1 lies 0.37 eV higher. The level (0/−2) takes more than one electron at once, but there the charge −1 lies 0.02 eV higher, so near that a negative U isn't shown.", "At a charge of −2, its 6 nearest S (at first 2.39 Å away) move by up to 0.3 Å outwards and 0.5 Å inwards, and two S have formed a bond of 2.14 Å. At a charge of 0, one S atom nearby moves 2.1 Å, into the empty site, and then has 5 S at 2.36 to 2.69 Å. At a charge of +2, its 6 nearest S (at first 2.39 Å away) move by up to 0.6 Å outwards and 0.5 Å inwards, and 8 atoms have between them formed 4 S–S bonds of 2.14 to 2.29 Å.", "At a charge of −4 it or the atoms near it can rearrange, but the best such structure that was found misses being stable by 0.52 eV where it comes nearest: its 6 nearest S (at first 2.39 Å away) move about 0.1 Å outwards.", "At a charge of +2 the defect can capture an electron from the conduction-band bottom, which frees 0.81 eV. The atoms then move, by 1.1 amu^½ Å in mass-weighted distance, and give 0.06 eV to phonons, so the emission peaks at 0.75 eV. They relax too little within the cell for the phonons' energy to be told from noise, but by a classical estimate the band is 0.13 eV wide at half its height at 300 K. As it came, that energy is 30 meV, for a Huang–Rhys factor of 2.0, which is only for information. The two states' parabolas cross 2.3 eV up, which is the classical barrier to capture without light. Any error in HSE06's gap passes into these energies. This capture is at the level (+2/+1), 0.41 eV above the valence-band top and 0.81 eV below the conduction-band bottom. That isn't among the levels above, since the state at a charge of +1 misses being stable by 0.37 eV where it comes nearest. In that state, with one unpaired electron, its 6 nearest S (at first 2.39 Å away) move by up to 0.6 Å outwards and 0.5 Å inwards, and 8 atoms have between them formed 4 S–S bonds of 2.18 to 2.30 Å. With so little relaxation the barrier can't be told from noise either. In our tests in GaN, this method's emission peaks were 0.15 to 0.9 eV too low.", "At a charge of −2 or above, the vacancy's holes can bond the anions around it in many ways. So further starting structures brought those anions together, or moved one towards the empty site. The most promising new structures, if any, were also relaxed in r²SCAN+rVV10, and count where it finds them clearly lower. A still lower one isn't ruled out. That near the valence-band top, and at so high a charge, (+2/0) may not lie in the gap at all, given the error of the correction for the cell's size.", "These numbers aren't settled, and are only for information. With the Fermi level at the valence-band top, the formation energy came out at 7.57 eV at a charge of −4.", "The size correction reaches 1.7 eV, so the energy at a charge of −3 is less sure. The level (+2/0) lies inside r²SCAN's own valence band, and would leave the gap if it moved with that edge to HSE06's. At a charge of 0 it has in effect become S on Pt's site beside a vacancy of S. No barrier to that change was calculated, so a plain vacancy may persist, with other levels. Only the nearest neighbours are listed, so longer bonds may be left out.", "The remaining notes are on the crystal's structure and ground state.", "The crystal's relaxation began in space group C2/m with 3 atoms in the primitive cell, and ended within 0.03 Å of the higher symmetry of space group P-3m1.", "At its size, the gap in r²SCAN+rVV10 is typically 20 to 40% too narrow, by our tests, and can be under half the real one."], "on_the_method": {"known_error": "This sort of defect wasn't checked systematically, but donors' levels deeper than 0.1 eV were 0.4 eV from measured ones on average, and anion vacancies' 0.6 eV; formation energies were 0.5 eV off for Schottky and Frenkel pairs, nearly all in halides, and a like calculation of neutral oxygen vacancies was 0.8 eV off."}}, "run_times": {"this_property": ["Our DFT code, r²SCAN single point, 2 runs (3 atoms): 4 s (240 k-points) and 8 s (864 k-points) on 4 vCPUs.", "Our DFT code, r²SCAN single point with band energies, 3 runs (3 atoms, 450 k-points): from 4 s (bands at 47 k-points) to 7 s (bands at 232 k-points) on 4 vCPUs, summing to 15 s.", "Our DFT code, HSE06 single point with band energies (3 atoms, 288 k-points, bands at 3 k-points): 12 s on 16 vCPUs (AMD EPYC).", "Our DFT code, HSE06 single point (3 atoms, 288 k-points): 9 s on 16 vCPUs (Intel Xeon).", "Our DFT code, r²SCAN single point with band energies (3 atoms, 384 k-points, bands at 4 k-points): 4 s on 4 vCPUs (Intel Xeon).", "Our DFT code, r²SCAN DFPT Γ-point phonons, permittivity and Born charges with their ground state (3 atoms, 450 k-points, 1,323-point k-mesh for the density and further k-points of its own for the field's response): 48 s on 4 vCPUs (Intel Xeon).", "pydefect, finite-size charge corrections, 46 runs: 2 to 5 s each on 4 vCPUs, summing to 2.1 min.", "Its runs, timed or not, include those on the perfect crystal, and any on an element, but not those behind its hull of competing phases."]}}